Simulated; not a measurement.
{"formula": "WS2", "space_group": "P-6m2", "property": "self-trapping of a carrier as a small polaron", "of": {"carrier": "electron"}, "method": {"name": "r²SCAN+rVV10 supercell at one k-point, searched from several distortions in PBEsol, with the carrier's self-interaction avoided by taking its energy from an orbital of the distorted, neutral cell and its forces from a run with a twentieth of it", "program": "VASP 6.6.1, with our DFT code for the permittivities", "known_error": "In 34 cases in oxides and halides, of which only three were free holes, it agreed with measurement on whether a carrier traps itself."}, "notes": ["A starting distortion around a single atom was calculated for W, and for no other element.", "Only a few of the crystal's bonds and sites were distorted, so a trap elsewhere isn't ruled out.", "The values leave out spin–orbit coupling.", "The remaining notes are on the crystal's structure and ground state.", "The gap in r²SCAN+rVV10 is typically 20 to 30% too narrow, by our tests."], "values": {"trapping_energy_eV": 0.0}, "structure": {"cell": {"a": 3.169, "c": 19.319}, "sites": [["W", "1a", 0, 0, 0], ["W", "2h", "1/3", "2/3", 0.3233], ["S", "2g", 0, 0, 0.2424], ["S", "2g", 0, 0, 0.4042], ["S", "2h", "1/3", "2/3", 0.0809]], "relaxed_in": "r²SCAN+rVV10", "starting_structure": "a calculated one from the Alexandria database"}, "ground_state": {"method": "r²SCAN+rVV10", "program": "our DFT code", "energy_above_hull_meV_per_atom": 8, "magnetic_order": "none"}, "notes_on_the_results": {"notes": ["The supercell has 81 atoms, and its images lie 9.5 Å apart. In that cell, at one mean-value k-point, away from Γ, VASP relaxed three starting distortions with PBEsol, in which none bound the electron, and then the likeliest of them with r²SCAN+rVV10. In r²SCAN+rVV10, at that k-point, the undistorted cell's lowest empty orbital is 82% on W and 18% on S, counting only what lies within spheres about the atoms, which would miss much of it if it is s-like.", "No self-trapped electron was found. From the likeliest starting structure it spread too far to count as localised in both functionals, even when the forces that it exerts on the atoms were artificially increased. So the trapping energy is given as 0. A large polaron, wider than the cell, isn't ruled out.", "The remaining notes are on the crystal's structure and ground state.", "The crystal lies 8 meV per atom above another structure of this formula, a measured one (COD 9012191) in space group P6_3/mmc."]}, "run_times": {"this_property": ["Our DFT code, r²SCAN single point, 2 runs (9 atoms): 6 s (98 k-points) and 12 s (288 k-points) on 4 vCPUs (AMD EPYC).", "Our DFT code, r²SCAN single point with band energies, 3 runs (9 atoms, 98 k-points): from 6 s (bands at 8 k-points) to 14 s (bands at 67 k-points) on 4 vCPUs (AMD EPYC), summing to 29 s.", "Our DFT code, r²SCAN DFPT Γ-point phonons, permittivity and Born charges with their ground state (9 atoms, 162 k-points, further k-points of its own for the field's response): 32 s on 16 vCPUs (Intel Xeon)."]}}